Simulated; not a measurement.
{"formula": "Bi4AuTe7", "space_group": "P-3m1", "property": "plasma frequency and Fermi velocity", "method": {"name": "r²SCAN+rVV10", "program": "The DFT code and BoltzTraP2 26.3.1", "known_error": "In our tests on 28 metals, its plasma frequencies missed the measured ones by 13% in the median and were mostly too high, most of all in the magnets Fe and FeSn, at 1.7 and 2.6 times the measured."}, "notes": ["BoltzTraP2 interpolated the bands from 1117 irreducible k-points. The sums over the Fermi surface are at 300 K, without spin–orbit coupling. The plasma frequency is Drude's, unscreened. All electrons are taken to have one mean free path λ, which isn't calculated. Correlations that make electrons heavier are left out."], "values": {"plasma_frequency_eV": 1.61, "rms_fermi_velocity_1e5_m_per_s": 2.39, "resistivity_times_mean_free_path_1e-16_ohm_m2": 51.1, "lowest_plasma_frequency_eV": 1.0, "highest_plasma_frequency_eV": 1.84, "resistivity_times_mean_free_path_along_best_axis_1e-16_ohm_m2": 40.7, "resistivity_times_mean_free_path_along_worst_axis_1e-16_ohm_m2": 105}, "structure": {"cell": {"a": 4.348, "c": 23.985}, "sites": [["Bi", "2d", "1/3", "2/3", 0.146], ["Bi", "2d", "1/3", "2/3", 0.414], ["Au", "1a", 0, 0, 0], ["Te", "1b", 0, 0, 0.5], ["Te", "2c", 0, 0, 0.2193], ["Te", "2d", "1/3", "2/3", 0.6586], ["Te", "2d", "1/3", "2/3", 0.9377]], "relaxed_in": "r²SCAN+rVV10", "starting_structure": "a calculated one from the Alexandria database"}, "ground_state": {"method": "r²SCAN+rVV10", "program": "dft", "energy_above_hull_meV_per_atom": 55, "magnetic_order": "none"}, "notes_on_the_results": {"notes": ["The plasma frequency is 1.84 eV in the ab plane and 1.00 along c, with a root mean square of 1.61. On their own k-mesh, these sums have 0.57 states per eV and atom at the Fermi level.", "The resistivity times λ is 40.7 × 10⁻¹⁶ Ω m² in the ab plane and 105 along c, with a harmonic mean of 51.1.", "The remaining notes are on the crystal's structure and ground state.", "The ground state's Fermi level lies about 0.1 eV below a gap of about 0.6 eV, with 1 hole between them for every 12 atoms."]}, "run_times": {"this_property": ["r²SCAN+rVV10 single point with band energies, 9 runs (12 atoms, 144 k-points): from 6 s (bands at 32 k-points) to 49 s (bands at 1,117 k-points) on 16 vCPUs (AMD EPYC), summing to 4.0 min.", "BoltzTraP2, band interpolation and Boltzmann transport, 5 runs (12 atoms, 4 bands): from 2 s (32 irreducible k-points) to 8 s (1,117 irreducible k-points) on 4 vCPUs (AMD EPYC), summing to 16 s.", "Together these used 66 vCPU-minutes."]}}